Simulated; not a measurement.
{"formula": "Pd3PtBi4", "space_group": "Cm", "property": "relaxed structure and formation energy", "method": {"name": "r²SCAN", "program": "dft", "known_error": "On compounds other than oxides and halides in our tests, it missed measured formation enthalpies by 0.06 eV per atom and volumes by 1.6% on average. Its competing phases and elements may have used any of our builds. Put on one zero, their energies agreed within 0.13 meV per atom in nine of ten, but about one magnetic run in fifty ended in another state."}, "notes": ["A learned potential took the relaxation's first steps, and DFT finished it. No distortion of lower symmetry was looked for, except any that an order of spins or orbitals brings, so the crystal may be unstable against one.", "The values with spin–orbit coupling rest on a further run, with no atom moved. All the others leave it out. In our tests on four compounds of Pb, formation energies lay 0.12 eV per atom below measured enthalpies on average without the coupling, and 0.03 below with it.", "The hull is built from a list of measured and predicted phases of these elements, in the same method. Most of those were relaxed by a learned potential and then loosely by DFT, which in a few left the potential's cell as it was.", "In our tests the cohesive energies of 22 transition metals missed by 0.4 eV per atom on average, and a compound carries its elements' errors in proportion.", "Without spin–orbit coupling, which lowers free atoms of Tl, Pb, Bi and Po, the cohesive energy is too high.", "The states at the Fermi level are averaged over about 0.1 eV.", "A label such as Pd1 counts that element's sites, in the structure's order.", "The formation energy is relative to fcc Pd (ferromagnetic in r²SCAN, unlike the real metal; the moments lower that metal by about 10 meV per Pd atom), fcc Pt and rhombohedral Bi.", "Our list of phases has no other structure of this formula, so none was compared."], "structure": {"cell": {"a": 7.357, "b": 8.67, "c": 5.67, "beta": 107.88}, "sites": [["Pd", "2a", 0, 0, 0], ["Pd", "4b", 0.05, 0.2537, 0.3453], ["Pt", "2a", 0.4101, 0, 0.0054], ["Bi", "2a", 0.3155, 0, 0.4678], ["Bi", "2a", 0.8351, 0, 0.4625], ["Bi", "4b", 0.1844, 0.2744, 0.8953]], "relaxed_in": "r²SCAN", "before_relaxation": {"source": "a calculated one, made by putting other elements into a structure from the Materials Project or the Crystallography Open Database and relaxing it with the learned potential PET-OMat", "space_group": "Cm", "cell": {"a": 7.368, "b": 8.857, "c": 5.684, "beta": 108.38}, "sites": [["Pd", "2a", 0, 0, 0], ["Pd", "4b", 0.058, 0.2517, 0.3497], ["Pt", "2a", 0.4426, 0, 0.0051], ["Bi", "2a", 0.3296, 0, 0.4593], ["Bi", "2a", 0.8382, 0, 0.4533], ["Bi", "4b", 0.1973, 0.2667, 0.8989]]}}, "values": {"formation_energy_eV_per_atom": -0.236, "energy_above_hull_meV_per_atom": 61, "cohesive_energy_eV_per_atom": 3.62, "band_gap_eV": 0.0, "states_at_fermi_level_per_eV_per_atom": 0.42, "unenhanced_sommerfeld_coefficient_mJ_per_K2_per_mol_of_atoms": 0.99, "density_g_per_cm3": 13.03, "volume_Å3_per_atom": 21.51, "magnetic_order": "none", "formation_energy_with_spin_orbit_eV_per_atom": -0.149, "band_gap_with_spin_orbit_eV": 0.0, "states_at_fermi_level_with_spin_orbit_per_eV_per_atom": 0.47, "dimensions_of_bonding": 3, "is_polar": true, "nearest_neighbours_Å": {"Pd–Pt": 2.85, "Pt–Bi": 2.86, "Pd–Bi": 2.88}, "neighbours": {"Pd1": "7 Bi at 2.89 to 3.21 Å, 2 Pd at 2.89 Å and 1 Pt at 3.01 Å", "Pd2": "1 Pt at 2.85 Å, 7 Bi at 2.88 to 3.10 Å and 1 Pd at 2.89 Å", "Pt": "3 Pd (2 at 2.85 and 1 at 3.01 Å) and 7 Bi (6 at 2.86 to 3.01 and 1 at 3.39 Å)", "Bi1": "5 Pd (2 at 2.88, 1 at 2.94 and 2 at 2.96 Å) and 2 Pt at 2.91 Å", "Bi2": "6 Pd at 2.90 to 3.21 Å and 1 Pt at 3.39 Å", "Bi3": "2 Pt at 2.86 and 3.01 Å and 5 Pd at 2.89 to 3.10 Å"}, "shortest_distances_of_other_pairs_Å": {"Bi–Bi": 3.53}, "lowest_mixture_of_other_formulas": [{"formula": "PdBi", "space_group": "P6_3/mmc", "share_of_atoms": 0.5, "formation_energy_eV_per_atom": -0.298, "structure_is_from": "the Materials Project"}, {"formula": "PdPtBi2", "space_group": "P-3m1", "share_of_atoms": 0.5, "formation_energy_eV_per_atom": -0.295, "structure_is_from": "the Materials Project"}], "energy_above_that_mixture_meV_per_atom": 61}, "notes_on_the_results": {"notes": ["No lower state came from starting with parallel spins."]}, "run_times": {"relaxation_and_ground_state": ["The learned potential PET-MAD, first guess at the structure, which DFT may not use (8 atoms): 11 s on 4 vCPUs (AMD EPYC).", "r²SCAN single point, 5 runs (8 atoms): from 8 s (200 k-points, light settings) to 34 s (200 k-points, spin-polarised, light settings) on 4 vCPUs, summing to 1.9 min.", "r²SCAN relaxation (8 atoms, 240 k-points, 6 steps): 42 s on 4 vCPUs (Intel Xeon 6975P-C).", "r²SCAN relaxation (8 atoms, 576 k-points, 5 steps): 23 s on 16 vCPUs (AMD EPYC).", "r²SCAN single point with band energies (8 atoms, 270 k-points, bands at 366 k-points): 4.6 min on 4 vCPUs (AMD EPYC 7R43).", "r²SCAN single point with density of states (8 atoms, 5×5×5 k-mesh, 10×10×10 k-mesh for the density of states): 53 s on 4 vCPUs (Intel Xeon 6975P-C).", "r²SCAN+SOC single point with density of states (8 atoms, 5×5×5 k-mesh, 10×10×10 k-mesh for the density of states): 53 s on 16 vCPUs (AMD EPYC).", "Together these used 53 vCPU-minutes."]}}